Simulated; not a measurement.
{"formula": "TlYSe2", "space_group": "R-3m", "property": "lattice thermal conductivity", "of": {"temperature_K": 600}, "method": {"name": "the phonons' Boltzmann equation with three-phonon, four-phonon and isotope scattering, and wave-like tunnelling between branches, on forces from r²SCAN+rVV10", "program": "The DFT code, phono3py 4.13 and FourPhonon 1.3, with our own scripts for the force constants", "known_error": "In our tests near 300 K, some in PBEsol, crystals that were too anharmonic for this method or had imaginary modes came out at 0.3 to 4 times the measured value."}, "notes": ["The crystal is taken as perfectly ordered, and any mixing of its elements on one kind of site, as in a solid solution, would usually lower the conductivity, and greatly if their masses differ widely.", "Wavevectors q are in the reciprocal axes of the conventional cell.", "The vibrations are calculated without spin–orbit coupling, which can shift them with such heavy atoms.", "The remaining notes are on the crystal's structure and ground state.", "The gap in r²SCAN+rVV10 is typically 20 to 30% too narrow, by our tests."], "caution": "Some of these results are doubtful; see the notes after them.", "values": {"conductivity_W_per_m_K": null}, "structure": {"cell": {"a": 4.141, "c": 23.077}, "sites": [["Tl", "3a", 0, 0, 0], ["Y", "3b", 0, 0, 0.5], ["Se", "6c", 0, 0, 0.2354]], "relaxed_in": "r²SCAN+rVV10", "starting_structure": "a calculated one from the Materials Project"}, "ground_state": {"method": "r²SCAN+rVV10", "program": "dft", "energy_above_hull_meV_per_atom": 0, "magnetic_order": "none"}, "notes_on_the_results": {"notes": ["The conductivity isn't settled, since at 600 K the calculated widths of its phonons are on average 8.4% of their frequencies, and we trust this perturbation theory only up to 8%. Without four-phonon scattering, whose calculated rates are unsure once they are so high, the mean width would be 5.1%. The fitted force constants give no imaginary phonon.", "The solution itself came to 0.85 W/(m K), as a mean over directions. That and the figures below may be far off, and count as no values. In our tests, crystals that were too anharmonic mostly came out at 0.4 to 0.9 times their measured conductivities, but CuI at 4 times. The force constants were fitted to the forces in 108 randomly displaced supercells, with Born charges found by perturbation theory with r²SCAN.", "By direction, the solution came to 0.95 W/(m K) in the plane of a and b, and 0.65 along c.", "The heat capacity is 1.44 MJ/(m³ K). In displacements as large as classical thermal motion's, the cubic forces are 29% of the harmonic ones. The strongest bonds set that figure, which says little of a loosely held atom. Over all the modes, most of which carry little heat, the phonons' widths are on average 8.4% of their frequencies, and would be 5.1% without four-phonon scattering. Four-phonon collisions make 29% of the scattering of those that carry the heat.", "Half of the heat is carried by phonons below 35 cm⁻¹, and nine tenths below 168, in a spectrum that reaches 231. Half is carried by free paths of over 3.8 nm, in modes that hold 1.9% of the heat capacity. Half is carried by phonons that are faster than 1.9 km/s, and half by those that live longer than 2.2 ps. These medians follow whichever modes still carry the heat, so more scattering can raise them.", "By frequency, in steps of 20 cm⁻¹ from zero, the shares of the heat are 31, 21, 5, 8, 12, 6, 4, 1, 5 and 4%, with 3% above 200. By branch, counted from the lowest at each wavevector, the first 6 carry 21, 16, 18, 6, 13 and 10%, and the other 6 together 17%.", "These are the 8 modes with the largest shares of the heat on this mesh of 3,969 wavevectors, each with its number of equivalent wavevectors, its frequency, speed and lifetime, and their joint share: branch 3 at q = (1/21, 0, 0), ×6, 16 cm⁻¹, 3.5 km/s, 33 ps, 5.1%; branch 3 at q = (0, 0, 1/3), ×2, 17 cm⁻¹, 3.4 km/s, 72 ps, 4.5%; branch 1 at q = (0, 1/21, 1/3), ×6, 12 cm⁻¹, 1.9 km/s, 86 ps, 3.8%; branch 2 at q = (1/21, 0, 1/3), ×6, 13 cm⁻¹, 2.0 km/s, 71 ps, 3.6%; branch 3 at q = (0, 1/21, 1/3), ×6, 21 cm⁻¹, 3.2 km/s, 17 ps, 2.0%; branch 2 at q = (1/21, 1/21, 1/3), ×12, 18 cm⁻¹, 2.1 km/s, 21 ps, 1.8%; branch 1 at q = (1/21, 1/21, 1/3), ×12, 17 cm⁻¹, 1.9 km/s, 25 ps, 1.8%; branch 2 at q = (1/21, 0, 0), ×6, 9 cm⁻¹, 2.2 km/s, 26 ps, 1.6%. The modes nearest Γ also stand for the longer waves that the mesh misses, so their shares, and those of the lowest frequencies, depend on the mesh. The four-phonon rates are sampled at random, so the lifetime and share of a mode that is scattered mostly that way can be far off.", "It would be 40% higher without four-phonon scattering, the same with one isotope of each element, and the same by relaxation times, which treat every collision as resisting the flow. Tunnelling between modes gives 13% of it, or 0.11 W/(m K), which is left out of the shares of the heat above. Our own correction for the longest sound waves, which phono3py's mesh samples poorly, gives 9% of the conductivity. In grains of 100 nm, whose walls scatter every phonon, it is 0.70 W/(m K), or 82% as much. That includes 0.11 W/(m K) of tunnelling, which was calculated again with the walls' scattering added to the modes' widths. Of the heat in those grains, tunnelling aside, half is carried below 65 cm⁻¹ and nine tenths below 175, and the lowest three branches carry 43%. With tunnelling, the conductivity within such a grain is 0.82 W/(m K) along a, 0.82 along b and 0.44 along c. Tunnelling isn't calculated again for the mean values without four-phonon scattering and with one isotope of each element, but is held at 0.11 W/(m K).", "By the fitted force constants, the lowest optical mode at Γ is 47 cm⁻¹, moving the atoms mostly perpendicular to c, with 55% of its kinetic energy on Tl, 26% on Se and 19% on Y; and the lowest mode of the waves that double the cell, at q = (0, 0, 3/2), is 33 cm⁻¹, moving the atoms mostly perpendicular to c, with 99% of its kinetic energy on Tl. Under 40 cm⁻¹ the fit can be off by tens of cm⁻¹, and can hide a weak instability. A mode can be low because its atoms are heavy, so these shares needn't show which atom is held most loosely.", "At 600 K its phonons are strongly damped. Heat then also shifts their frequencies, which is left out, and can change the value by a third or more.", "A separate calculation of its harmonic spectrum, by frozen waves, found no imaginary mode at its own wavevectors."]}, "run_times": {"this_property": ["Drawing of randomly displaced supercells: 1 s on 4 vCPUs (Intel Xeon).", "r²SCAN+rVV10 single point, 112 runs: from 5 s (16 atoms, 2×2×2 k-mesh) to 1.9 min (32 atoms, 24 k-points) on 4 vCPUs, summing to 42 min.", "r²SCAN DFPT permittivity and Born charges with their ground state (4 atoms, 196 k-points, further k-points of its own for the field's response): 28 s on 4 vCPUs (Intel Xeon Platinum 8488C).", "phono3py and FourPhonon, phonon Boltzmann transport with three-phonon scattering and randomly sampled four-phonon processes, after a fit of force constants to given forces (4 atoms, 3,969 three-phonon q-points): 3.3 min on 16 vCPUs (AMD EPYC).", "Together these used 3.7 vCPU-hours."]}}